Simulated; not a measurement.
{"formula": "Y2Pt3AgAl4", "space_group": "P-4m2", "property": "relaxed structure and formation energy", "method": {"name": "r²SCAN", "program": "dft", "known_error": "On alloys and other crystals with few anions or none in our tests, it missed measured formation enthalpies by 0.05 eV per atom and volumes by 1.5% on average. Its competing phases and elements may have used any of our builds. Put on one zero, their energies agreed within 0.13 meV per atom in nine of ten, but about one magnetic run in fifty ended in another state."}, "notes": ["A learned potential took the relaxation's first steps, and DFT finished it. No distortion of lower symmetry was looked for, except any that an order of spins or orbitals brings, so the crystal may be unstable against one.", "The values with spin–orbit coupling rest on a further run, with no atom moved. All the others leave it out.", "The hull is built from a list of measured and predicted phases of these elements, in the same method. Most of those were relaxed by a learned potential and then loosely by DFT, which in a few left the potential's cell as it was.", "In our tests the cohesive energies of 22 transition metals missed by 0.4 eV per atom on average, and a compound carries its elements' errors in proportion.", "The states at the Fermi level are averaged over about 0.1 eV.", "A label such as Pt1 counts that element's sites, in the structure's order.", "The formation energy is relative to hcp Y (ferromagnetic in r²SCAN, unlike the real metal; the moments lower that metal by about 40 meV per Y atom), fcc Pt, fcc Ag and fcc Al.", "Our list of phases has no other structure of this formula, so none was compared."], "values": {"formation_energy_eV_per_atom": -1.012, "energy_above_hull_meV_per_atom": 45, "cohesive_energy_eV_per_atom": 5.26, "band_gap_eV": 0.0, "states_at_fermi_level_per_eV_per_atom": 0.57, "unenhanced_sommerfeld_coefficient_mJ_per_K2_per_mol_of_atoms": 1.34, "density_g_per_cm3": 8.72, "volume_Å3_per_atom": 18.63, "magnetic_order": "none", "formation_energy_with_spin_orbit_eV_per_atom": -1.005, "band_gap_with_spin_orbit_eV": 0.0, "states_at_fermi_level_with_spin_orbit_per_eV_per_atom": 0.57, "dimensions_of_bonding": 3, "is_polar": false, "nearest_neighbours_Å": {"Pt–Al": 2.43, "Ag–Al": 2.54, "Y–Pt": 3.2}, "neighbours": {"Y": "6 Pt (4 at 3.20 and 2 at 3.42 Å), 8 Al (4 at 3.25 and 4 at 3.30 Å) and 2 Ag at 3.42 Å", "Pt1": "4 Al at 2.54 Å, 4 Ag at 2.99 Å and 4 Y at 3.42 Å [distorted cuboctahedron]", "Pt2": "5 Al (1 at 2.43 and 4 at 2.53 Å) and 4 Y at 3.20 Å", "Ag": "4 Al at 2.54 Å, 4 Pt at 2.99 Å and 4 Y at 3.42 Å [distorted cuboctahedron]", "Al1 and Al2": "4 Pt at 2.53 Å, 4 Al at 2.99 Å and 4 Y at 3.30 Å [distorted cuboctahedron]", "Al3": "3 Pt (1 at 2.43 and 2 at 2.54 Å), 2 Ag at 2.54 Å and 4 Y at 3.25 Å"}, "lowest_mixture_of_other_formulas": [{"formula": "Y3Pt5Al6", "space_group": "Immm", "share_of_atoms": 0.56, "formation_energy_eV_per_atom": -1.199, "structure_is_from": "our own calculations"}, {"formula": "YPtAl", "space_group": "Pnma", "share_of_atoms": 0.192, "formation_energy_eV_per_atom": -1.241, "structure_is_from": "the Materials Project"}, {"formula": "Y4Pt9Al24", "space_group": "P-1", "share_of_atoms": 0.148, "formation_energy_eV_per_atom": -0.993, "structure_is_by_analogy": true}, {"formula": "Ag", "share_of_atoms": 0.1}], "energy_above_that_mixture_meV_per_atom": 45}, "structure": {"cell": {"a": 4.223, "c": 10.447}, "sites": [["Y", "2g", 0, 0.5, 0.2574], ["Pt", "1a", 0, 0, 0], ["Pt", "2g", 0, 0.5, 0.6329], ["Ag", "1b", 0.5, 0.5, 0], ["Al", "1c", 0.5, 0.5, 0.5], ["Al", "1d", 0, 0, 0.5], ["Al", "2g", 0, 0.5, 0.8652]], "relaxed_in": "r²SCAN", "before_relaxation": {"source": "a calculated one from the Alexandria database", "space_group": "P-4m2", "cell": {"a": 4.226, "c": 10.605}, "sites": [["Y", "2g", 0, 0.5, 0.2574], ["Pt", "1a", 0, 0, 0], ["Pt", "2g", 0, 0.5, 0.6335], ["Ag", "1b", 0.5, 0.5, 0], ["Al", "1c", 0.5, 0.5, 0.5], ["Al", "1d", 0, 0, 0.5], ["Al", "2g", 0, 0.5, 0.8649]]}}, "notes_on_the_results": {"notes": ["No lower state came from starting with parallel or opposed spins."]}, "run_times": {"relaxation_and_ground_state": ["The learned potential PET-MAD, first guess at the structure, which DFT may not use (10 atoms): 9 s on 4 vCPUs (Intel Xeon).", "r²SCAN single point, 8 runs (10 atoms): from 10 s (196 k-points, light settings) to 27 s (486 k-points) on 4 vCPUs, summing to 2.5 min.", "r²SCAN single point, 4 runs (20 atoms, spin-polarised, light settings): from 15 s (98 k-points) to 23 s (108 k-points) on 16 vCPUs (AMD EPYC), summing to 78 s.", "r²SCAN relaxation (10 atoms, 196 k-points, 5 steps): 22 s on 4 vCPUs (Intel Xeon).", "r²SCAN single point with band energies (10 atoms, 256 k-points, bands at 126 k-points): 13 s on 16 vCPUs (AMD EPYC).", "r²SCAN single point with density of states (10 atoms, 147 k-points, 1,176-point k-mesh for the density of states): 18 s on 4 vCPUs (AMD EPYC).", "r²SCAN+SOC single point with density of states (10 atoms, 147 k-points, 1,176-point k-mesh for the density of states): 52 s on 16 vCPUs (Intel Xeon).", "Together these used 52 vCPU-minutes."]}}